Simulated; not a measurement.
{"property": "adsorption energy", "adsorbate": "RuO4", "adsorbate_name": "ruthenium tetroxide", "adsorbate_formula": "O4Ru", "surface": "Mo(110), with half a layer of O in threefold hollows (2×1)", "series": ["Adsorption of compounds of Ru on Mo(110), with half a layer of O in threefold hollows (2×1), changing the ligands", "Adsorption of RuO4 on metals with adsorbed O, changing the metal, with its usual cover of O", "Adsorption of RuO4 on the metals, nitrides and oxides that meet in selective deposition, changing the surface"], "definition": "The energy of the slab with one adsorbate, less those of the relaxed clean slab and the free adsorbate, so that a negative one means binding. It has no zero-point, thermal or spin–orbit term.", "method": "Plane-wave PAW DFT, with a dipole correction and Gaussian smearing of 0.2 eV, extrapolated to none. r²SCAN+rVV10 relaxed the slabs at a cutoff of 570 eV with a Γ-centred 3×3 mesh. rev-vdW-DF2 and vdW-DF2 each relaxed the lowest structure and its references again, with no search of its own (so a looser form may be lower in it) and with the slab scaled to its own lattice, at 510 eV (570 for vdW-DF2). The free adsorbate is in a box, at Γ with 0.01 eV of smearing. The DFT code's cutoffs are the middle of a smooth edge, and its single points have its search for lower electronic states. The slab's runs have no spin, and that with the adsorbate was tested for a magnetic state.", "slab": "The slab was cut from the bulk crystal, with 4 atomic layers. The lowest 2 are held at the bulk's places. Its cell has 64 Mo and 8 O, and one adsorbate on one side, which is 0.89 per nm².", "search": "The learned potential PET-MAD with D3 and another learned potential proposed poses from 208 starts and 48 further moves. DFT took a few steps in 13 trials, and went on to relax 2. The search was for the whole molecule, and didn't look for its reactions, whose products may lie much lower. Starts were put in contact, so a barrier may lie between the gas and a structure here.", "known_errors": "This sort of face wasn't checked against measurements. On others r²SCAN+rVV10 mostly bound small adsorbates too strongly, with mean errors of 23% for atoms, radicals and CO on bare metals, 31% for other molecules there and 41% on bare conducting compounds. Against the RPA on its own structures, on Cu, Ru, Mo and TiN, r²SCAN+rVV10 bound molecules more strongly by 0.42 eV on average (44%, in 38 cases), and atoms and radicals by 0.45 eV (12%, in 17). rev-vdW-DF2 did so by 21% and 13%. In 70 random cases, two searches that were at least as thorough as this one differed by over 0.05 eV in five (by up to 1.2 eV, or about 50%), and in a sixth only one of them found a minimum with the molecule whole. So a lower structure is missed in a few per cent or more. In 25 cases, 1.3 to 2 times the area moved the energy by 0.02 eV on average (1%), and 0.19 at most. On ten metallic faces two more held layers moved CO's and O's energies by 0.06 eV on average (2%), and by 0.13 at most.", "notes": ["The pattern of O is borrowed from W(110)."], "doubts": ["Some of these results are doubtful; see the notes after them."], "adsorption_energy_eV": {"r²SCAN+rVV10": -6.68, "rev-vdW-DF2": -5.82, "vdW-DF2": null}, "why_null": {"vdW-DF2": "It didn't keep this form in that functional. It is split into O2Ru (bonded to the surface's Mo) and 2 × O (bonded to the surface's Mo). Within the adsorbate 2 Ru–O bonds opened. Within the slab 2 Mo–O bonds opened and 2 Mo–O bonds formed."}, "agreement": "The 2 functionals agree on the sign. They span 0.86 eV, or 13% of r²SCAN+rVV10's value.", "lower_product_from_another_start": {"about": "So in r²SCAN+rVV10 the whole adsorbate is at best metastable. The barrier to this wasn't calculated and may be high, and other products may lie lower.", "binding": "It is split into O3Ru (bonded to the surface's Mo) and O (bonded to the surface's Mo). Within the adsorbate 1 Ru–O bond opened. Within the slab 2 Mo–O bonds opened and 2 Mo–O bonds formed.", "energy_from_the_same_zero_eV": {"r²SCAN+rVV10": -6.89, "rev-vdW-DF2": -6.13, "vdW-DF2": null}, "why_null": {"vdW-DF2": "It didn't keep this form in that functional. It is split into O2Ru (bonded to the surface's Mo) and 2 × O (bonded to the surface's Mo). Within the adsorbate 2 Ru–O bonds opened. Within the slab 2 Mo–O bonds opened and 2 Mo–O bonds formed."}}, "in_r²SCAN+rVV10": {"geometry": {"about": "A bond here is a distance within 0.4 Å of the sum of two covalent radii, or 0.3 Å with H.", "binding": "3 of its O are each bonded to 3 Mo of the surface. Within the slab 2 Mo–O bonds opened and 2 Mo–O bonds formed.", "bonds_to_the_surface": {"adsorbate O (which had bonds to 1 Ru) to surface Mo (which had 1 O among its neighbours)": {"ang": [2.05, 2.07, 2.18, 2.22, 2.25], "bond_index_ICOBI": [0.47, 0.39, 0.34, 0.29, 0.27]}, "adsorbate O (which had bonds to 1 Ru) to surface Mo (which had 2 O among its neighbours)": {"ang": [2.06, 2.12, 2.12, 2.13], "bond_index_ICOBI": [0.44, 0.39, 0.4, 0.39]}}, "height_of_its_lowest_O_over_the_outermost_O_ang": 0.16, "its_most_changed_bonds_free_and_adsorbed_ang": {"Ru–O": [[1.682, 2.073], [1.682, 2.062], [1.682, 2.061], [1.682, 1.625]]}, "largest_move_in_the_slab_but_for_H_ang": {"O": 2.61}, "shortest_distance_to_its_periodic_images_ang": 8.25}, "parts_of_the_energy_eV": {"straining_the_slab": 0.86, "straining_the_adsorbate": 7.94, "joining_the_two_in_those_shapes": -15.48}, "rVV10's_term_within_the_whole_eV": -0.58, "bader_charges_e": {"net_on_the_adsorbate's_atoms": -2.32, "at_its_closest_bonds_before_and_after": {"surface Mo (which had 2 O among its neighbours)": [0.62, 0.82], "adsorbate O (which had bonds to 1 Ru)": [-0.61, -1.09], "surface Mo (which had 1 O among its neighbours)": [0.37, 0.87]}}, "dipole_of_the_free_adsorbate_debye": 0.0, "work_function_clean_and_covered_eV": [5.17, 5.3], "d_band_centre_of_the_clean_site_from_the_fermi_level_eV": {"Mo": -0.37}, "vibrations": {"about": "Harmonic and unscaled. The slab is fixed but for atoms bonded to the adsorbate (unless 6.5 or more times as heavy as their partner), so some modes are partly the slab's. The zero-point change is with all of it fixed. The adsorbed list has only modes with over 12% of their kinetic energy on the adsorbate. Modes against the surface are rough, and those under 100 cm⁻¹ aren't listed.", "free_per_cm": [987, 986, 986, 966, 363, 363, 363, 336, 336], "adsorbed_per_cm": [1010, 565, 526, 513, 434, 420, 410, 403, 383, 294, 232, 223, 201, 195, 194, 191, 187, 173, 155, 138, 120], "change_of_zero_point_energy_on_adsorption_eV": -0.01}, "structure": {"about": "In Å, from the slab's nearest atom, with z along the outward normal.", "cell_ang": [[10.891, 0.0, 0.0], [-3.63, 10.268, 0.0], [0.0, 0.0, 25.0]], "adsorbate": ["Ru -1.62 -0.77 2.68", "O -1.71 -0.73 4.30", "O -1.30 0.79 1.37", "O -0.34 -1.68 1.35", "O -2.95 -1.61 1.32"], "nearest_atoms_of_the_slab": ["Mo 0.00 0.00 0.00", "Mo -1.70 -2.59 0.01", "Mo 0.98 -2.54 0.00", "Mo -2.71 0.02 -0.02", "Mo -4.44 -2.54 -0.03", "Mo -0.98 2.56 0.03", "O 2.40 -1.68 1.17", "O -2.17 -4.24 1.17", "O -4.05 0.97 1.16", "O 1.46 0.88 1.19", "O -5.73 -1.62 1.18", "Mo -3.59 2.55 0.00", "O 0.49 3.44 1.15", "Mo -5.50 0.05 0.01", "Mo -3.54 -1.33 -2.20", "Mo -0.82 -1.32 -2.22", "Mo -1.72 1.27 -2.23", "Mo -3.62 -5.03 -0.04", "Mo 2.76 -0.04 -0.02", "Mo -0.80 -5.17 0.02", "Mo 1.89 2.48 0.01"]}}, "as_the_other_functionals_relaxed_it": {"rev-vdW-DF2": {"lattice_longer_by_percent": 0.1, "bond_from_its_O_to_Mo_ang": 2.05}}, "orbital_levels_from_the_vacuum_eV": {"about": "An empty level within 1.2 eV of the vacuum is left out.", "r²SCAN+rVV10": {"free_adsorbate": {"highest_filled": -9.23, "lowest_empty": -5.73}}}, "notes_on_the_results": {"doubts": ["It counts as whole, but has 3 Ru–O bonds stretched by over 18%, and so has gone part of the way to a reaction."]}, "runs_below": "They are those on the slab with its adsorbate, and any that ran out of memory. The references' had like inputs, and are left out with their warnings. The first steps were stopped after six on purpose, which the DFT code can call a failure.", "run_times": ["relaxations with a learned potential, and not DFT (77 atoms): 26 s on one shared H100.", "search for poses with the learned potential PET-MAD-S 1.6.0 and D3 (77 atoms): 526 s on 16 vCPUs (Intel Xeon).", "r²SCAN+rVV10 first steps from several poses in the DFT code, 4 runs (77 atoms): 659 to 2,210 s each on 8 vCPUs (AMD EPYC, Intel Xeon).", "r²SCAN+rVV10 relaxation, 2 runs (77 atoms): 214 to 349 s each on 8 vCPUs (AMD EPYC).", "r²SCAN+rVV10 forces at displaced structures, for vibrations, in the DFT code (77 atoms): 8,780 s on 8 vCPUs (AMD EPYC).", "r²SCAN+rVV10 single point (77 atoms): 1,474 s on 16 vCPUs (AMD EPYC).", "r²SCAN+rVV10 single point (77 atoms): 537 s on 8 vCPUs (AMD EPYC).", "run in the DFT code that needed more memory: 453 s on 8 vCPUs (AMD EPYC).", "rev-vdW-DF2 relaxation, 2 runs (77 atoms): 237 to 267 s each on 8 vCPUs (AMD EPYC).", "rev-vdW-DF2 single point, 2 runs (77 atoms): 119 to 148 s each on 8 vCPUs (AMD EPYC).", "vdW-DF2 relaxation, 2 runs (77 atoms): 348 to 427 s each on 8 vCPUs (AMD EPYC).", "vdW-DF2 single point, 2 runs (77 atoms): 132 to 174 s each on 8 vCPUs (AMD EPYC)."]}